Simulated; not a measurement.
{"material": "ScPt₃ on diamond(001)", "family": "contacts to diamond", "design": {"semiconductor": "diamond", "face": "(001)", "contact": "ScPt3", "termination": null}, "name": "ScPt₃ on diamond(001)", "semiconductor": "diamond", "semiconductor_face": "(001)", "contact": "ScPt3", "contact_structure": "relaxed from COD 1523300", "contact_space_group": "Pm-3m", "spin": "none, so any magnetic order is left out", "terminating_element": null, "segregated_element": null, "method": "Periodic cells of alternating semiconductor and contact, each with two interfaces and its own orientation of the contact, which takes the strain. The learned potential PET-MAD chose each cell's endings and arrangement. Our DFT code then relaxed all but the semiconductor's middle in r²SCAN (PAW, 480 eV). A barrier joins r²SCAN's Fermi level to the bulk's HSE06 band edges through the electrostatic potential in that middle, with spin–orbit coupling in the valence edge. It and the interface energy are means of the cell's two interfaces. The interface energy is against the bulk semiconductor and the strained contact, whose strain energy is the learned potential's, at the chemical potentials given, which are in the middle of any range that is left free, and against the pure element for any added atoms. That with no reservoir has each cell at the potentials that favour it least, of those that the two crystals allow. A relaxation has settled once its forces are under 0.12 eV/Å and the next step promises under 0.03 eV, or once they are under 0.35 eV/Å and two steps have gained under 0.03 eV.", "check_against_measurements": {"summary": "This method failed its comparison with measurements on such contacts. Against published hole barriers of 38 contacts on bare or terminated diamond, it was 0.62 eV off (root mean square), and 0.31 eV too high on average. The difference between two contacts or terminations was 0.66 eV off, which ties with the 0.67 eV of predicting none. Compounds and interface energies are unchecked. That comparison came before terminated faces were made to keep their order, and a rerun of most of those cases was no better. The calculated gap is 5.30 eV, against a measured 5.47 (as quoted by Baumann and Nemanich, Journal of Applied Physics 83, 2072, 1998). So these values are this method's, and aren't known to be a real contact's.", "properties": {}}, "notes": ["with one cell, the barrier is that of the arrangement found, and another search could give a different one", "every interface is clean and at 0 K; the search lets the outer 3 to 4 Å of each crystal mix, which for a reactive metal can take up most or all of the contact, as that may be only 11 Å thick", "the search is short and can miss the lowest arrangement, and the barriers have no image lowering or band bending", "the k-mesh is shifted to leave out the zone's centre, so states at a band's very edge aren't sampled; a negative barrier means that the Fermi level lies in the band, and its size is rough", "VASP supplied the band edges' small steps from the k-mesh to the true extrema, and the spin–orbit shift"], "electron_barrier_eV": 4.31, "hole_barrier_eV": 0.99, "hse06_band_gap_eV": 5.3, "interface_energy_J_per_m2": 4.36, "interface_energy_with_no_reservoir_J_per_m2": 5.12, "values_are": "means over the cells", "cells_without_a_result": 0, "barrier_standard_error_eV": 0.14, "barrier_standard_error_is": "from the 0.14 eV by which such a contact's cells usually scatter", "chemical_potentials_against_the_elements_eV": {"C": 0.0, "Sc": -2.26, "Pt": -0.75}, "cells": [{"contact_face": "(100)", "contact_strains_percent": [0.1, 0.1], "area_angstrom2": 31.7, "formula": "C105Pt20Sc8", "electron_barrier_eV": 4.31, "hole_barrier_eV": 0.99, "interface_energy_J_per_m2": 4.36, "k_mesh": [6, 6, 1], "largest_force_eV_per_angstrom": 0.343, "relaxation_settled": true, "thickest_mixed_layer_angstrom": 0.0, "contact_atoms": 28, "contact_atoms_over_3.6_angstrom_from_the_semiconductors": 20, "structure_from_the_learned_potential": {"lattice_angstrom": [[2.518, 5.035, 0.0], [-5.035, 2.518, 0.0], [-0.147, -0.164, 33.312]], "species": ["Pt", "Pt", "Pt", "Pt", "Sc", "Pt", "Pt", "Sc", "C", "C", "C", "C", "C", "C", "C", "C", "C", "C", "C", "C", "C", "C", "C", "C", "C", "C", "C", "C", "C", "C", "C", "C", "C", "C", "C", "C", "C", "C", "C", "C", "C", "C", "C", "C", "C", "C", "C", "C", "C", "C", "C", "C", "C", "C", "C", "C", "C", "C", "C", "C", "C", "C", "C", "C", "C", "C", "C", "C", "C", "C", "C", "C", "C", "C", "C", "C", "C", "C", "C", "C", "C", "C", "C", "C", "C", "C", "C", "C", "C", "C", "C", "C", "C", "C", "C", "C", "C", "C", "C", "C", "C", "C", "C", "C", "C", "C", "C", "C", "C", "C", "C", "C", "C", "Sc", "Pt", "Pt", "Sc", "Pt", "Pt", "Pt", "Pt", "Sc", "Sc", "Pt", "Pt", "Pt", "Pt", "Pt", "Pt", "Sc", "Sc", "Pt", "Pt"], "cartesian_positions_angstrom": [[-3.186, 2.045, -11.782], [-1.882, 4.597, -11.785], [-0.623, 0.738, -11.764], [0.665, 3.288, -11.758], [-1.329, 2.656, -9.97], [0.032, 5.152, -9.772], [-3.831, 4.008, -9.689], [-2.409, 6.421, -9.667], [-3.769, 2.602, -8.085], [1.198, 4.586, -7.992], [1.25, 2.82, -7.954], [-1.211, 4.563, -7.931], [-1.254, 2.966, -7.874], [-2.508, 7.513, -7.225], [-2.536, 2.574, -7.182], [-2.513, 5.04, -7.135], [-0.012, 2.605, -7.094], [0.014, 4.92, -7.091], [0.016, 6.283, -6.295], [-0.026, 1.28, -6.296], [-2.46, 6.289, -6.237], [-2.576, 3.79, -6.208], [0.023, 3.773, -6.117], [-1.261, 1.263, -5.382], [-1.234, 6.295, -5.36], [-3.806, 3.781, -5.348], [1.286, 3.778, -5.308], [-1.277, 3.779, -5.309], [-3.777, 2.518, -4.46], [-1.271, 2.515, -4.45], [-1.259, 5.039, -4.444], [1.27, 5.046, -4.453], [-3.777, 5.037, -4.44], [0.0, 5.036, -3.561], [-2.518, 2.518, -3.561], [-2.518, 5.036, -3.561], [0.0, 0.0, -3.561], [0.0, 2.518, -3.561], [0.0, 6.294, -2.67], [-2.518, 3.777, -2.67], [-2.518, 6.294, -2.67], [0.0, 1.259, -2.67], [0.0, 3.777, -2.67], [1.259, 3.777, -1.78], [-1.259, 1.259, -1.78], [-1.259, 3.777, -1.78], [-1.259, 6.294, -1.78], [-3.777, 3.777, -1.78], [1.259, 5.036, -0.89], [-1.259, 2.518, -0.89], [-1.259, 5.036, -0.89], [-3.777, 2.518, -0.89], [1.259, 2.518, -0.89], [-2.518, 5.036, 0.0], [0.0, 0.0, 0.0], [0.0, 2.518, 0.0], [0.0, 5.036, 0.0], [-2.518, 2.518, 0.0], [-2.518, 6.294, 0.89], [0.0, 1.259, 0.89], [0.0, 3.777, 0.89], [-2.518, 1.259, 0.89], [-2.518, 3.777, 0.89], [-1.259, 3.777, 1.78], [-1.259, 6.294, 1.78], [-3.777, 3.777, 1.78], [1.259, 3.777, 1.78], [-1.259, 1.259, 1.78], [-1.259, 5.036, 2.67], [-3.777, 2.518, 2.67], [1.259, 2.518, 2.67], [1.259, 5.036, 2.67], [-1.259, 2.518, 2.67], [0.0, 2.518, 3.561], [0.0, 5.036, 3.561], [-2.518, 2.518, 3.561], [-2.518, 5.036, 3.561], [0.0, 0.0, 3.561], [0.001, 1.257, 4.449], [-2.524, 6.293, 4.446], [-2.521, 1.264, 4.446], [-0.0, 3.778, 4.447], [-2.512, 3.775, 4.45], [-1.261, 6.295, 5.333], [-1.255, 3.773, 5.34], [1.252, 3.782, 5.343], [-1.26, 1.255, 5.334], [-3.772, 3.781, 5.334], [-1.263, 5.039, 6.221], [-1.25, 2.504, 6.226], [-3.776, 2.52, 6.219], [1.245, 2.53, 6.226], [1.259, 5.038, 6.237], [-2.526, 5.065, 7.082], [-2.519, 2.501, 7.081], [-0.002, 5.008, 7.115], [0.001, 0.018, 7.133], [-0.002, 2.525, 7.163], [-2.515, 3.794, 7.886], [-0.017, 6.24, 7.97], [-2.508, 6.35, 8.016], [-0.019, 3.755, 8.071], [0.009, 1.275, 8.067], [-3.661, 3.79, 8.858], [-1.349, 3.762, 8.869], [-1.254, 6.301, 8.905], [-1.32, 1.238, 8.949], [1.3, 3.782, 8.998], [-1.715, 2.521, 9.645], [-3.31, 2.567, 9.695], [-1.559, 5.028, 9.723], [-3.327, 4.97, 9.761], [1.174, 5.038, 9.854], [-2.633, 6.396, 11.444], [-0.22, 4.98, 11.46], [-3.883, 3.808, 11.543], [-1.383, 2.438, 11.738], [-2.014, 4.433, 13.526], [0.534, 3.146, 13.533], [-3.324, 1.886, 13.551], [-0.773, 0.583, 13.552], [-2.656, 6.281, 15.59], [-1.396, 2.523, 15.522], [-3.913, 3.776, 15.552], [-0.142, 5.033, 15.546], [-0.781, 0.632, 17.538], [-2.02, 4.394, 17.543], [-3.282, 1.895, 17.543], [0.481, 3.133, 17.54], [-2.667, 6.286, 19.492], [-1.39, 2.504, 19.561], [-3.922, 3.768, 19.538], [-0.141, 5.024, 19.529]]}, "structure_relaxed_in_r2scan": {"lattice_angstrom": [[2.518, 5.035, 0.0], [-5.035, 2.518, 0.0], [-0.116, -0.28, 33.096]], "species": ["Pt", "Pt", "Pt", "Pt", "Sc", "Pt", "Pt", "Sc", "C", "C", "C", "C", "C", "C", "C", "C", "C", "C", "C", "C", "C", "C", "C", "C", "C", "C", "C", "C", "C", "C", "C", "C", "C", "C", "C", "C", "C", "C", "C", "C", "C", "C", "C", "C", "C", "C", "C", "C", "C", "C", "C", "C", "C", "C", "C", "C", "C", "C", "C", "C", "C", "C", "C", "C", "C", "C", "C", "C", "C", "C", "C", "C", "C", "C", "C", "C", "C", "C", "C", "C", "C", "C", "C", "C", "C", "C", "C", "C", "C", "C", "C", "C", "C", "C", "C", "C", "C", "C", "C", "C", "C", "C", "C", "C", "C", "C", "C", "C", "C", "C", "C", "C", "C", "Sc", "Pt", "Pt", "Sc", "Pt", "Pt", "Pt", "Pt", "Sc", "Sc", "Pt", "Pt", "Pt", "Pt", "Pt", "Pt", "Sc", "Sc", "Pt", "Pt"], "cartesian_positions_angstrom": [[-3.281, 2.1, -11.743], [-1.983, 4.65, -11.766], [-0.717, 0.797, -11.742], [0.578, 3.348, -11.717], [-1.399, 2.715, -9.991], [-0.087, 5.231, -9.743], [-3.884, 4.003, -9.65], [-2.578, 6.468, -9.746], [-3.771, 2.598, -8.082], [1.189, 4.612, -7.996], [1.247, 2.81, -7.941], [-1.222, 4.572, -7.923], [-1.244, 2.968, -7.886], [-2.512, 7.502, -7.222], [-2.541, 2.566, -7.189], [-2.514, 5.031, -7.136], [-0.007, 2.601, -7.088], [0.006, 4.918, -7.085], [0.01, 6.28, -6.303], [-0.025, 1.274, -6.299], [-2.462, 6.283, -6.239], [-2.578, 3.789, -6.212], [0.019, 3.767, -6.111], [-1.265, 1.254, -5.388], [-1.233, 6.294, -5.363], [-3.807, 3.778, -5.354], [1.289, 3.773, -5.31], [-1.276, 3.776, -5.307], [-3.778, 2.518, -4.463], [-1.269, 2.508, -4.454], [-1.261, 5.041, -4.444], [1.271, 5.039, -4.455], [-3.776, 5.032, -4.442], [0.0, 5.036, -3.561], [-2.518, 2.518, -3.561], [-2.518, 5.036, -3.561], [0.0, 0.0, -3.561], [0.0, 2.518, -3.561], [0.0, 6.294, -2.67], [-2.518, 3.777, -2.67], [-2.518, 6.294, -2.67], [0.0, 1.259, -2.67], [0.0, 3.777, -2.67], [1.259, 3.777, -1.78], [-1.259, 1.259, -1.78], [-1.259, 3.777, -1.78], [-1.259, 6.294, -1.78], [-3.777, 3.777, -1.78], [1.259, 5.036, -0.89], [-1.259, 2.518, -0.89], [-1.259, 5.036, -0.89], [-3.777, 2.518, -0.89], [1.259, 2.518, -0.89], [-2.518, 5.036, 0.0], [0.0, 0.0, 0.0], [0.0, 2.518, 0.0], [0.0, 5.036, 0.0], [-2.518, 2.518, 0.0], [-2.518, 6.294, 0.89], [0.0, 1.259, 0.89], [0.0, 3.777, 0.89], [-2.518, 1.259, 0.89], [-2.518, 3.777, 0.89], [-1.259, 3.777, 1.78], [-1.259, 6.294, 1.78], [-3.777, 3.777, 1.78], [1.259, 3.777, 1.78], [-1.259, 1.259, 1.78], [-1.259, 5.036, 2.67], [-3.777, 2.518, 2.67], [1.259, 2.518, 2.67], [1.259, 5.036, 2.67], [-1.259, 2.518, 2.67], [0.0, 2.518, 3.561], [0.0, 5.036, 3.561], [-2.518, 2.518, 3.561], [-2.518, 5.036, 3.561], [0.0, 0.0, 3.561], [0.002, 1.257, 4.451], [-2.514, 6.292, 4.449], [-2.507, 1.261, 4.447], [-0.004, 3.778, 4.45], [-2.52, 3.776, 4.45], [-1.25, 6.299, 5.33], [-1.261, 3.786, 5.341], [1.256, 3.785, 5.338], [-1.251, 1.261, 5.348], [-3.778, 3.785, 5.345], [-1.258, 5.047, 6.222], [-1.246, 2.516, 6.231], [-3.778, 2.518, 6.223], [1.257, 2.539, 6.232], [1.262, 5.036, 6.24], [-2.515, 5.074, 7.091], [-2.512, 2.509, 7.083], [0.0, 5.011, 7.126], [0.003, 0.026, 7.139], [0.007, 2.523, 7.163], [-2.505, 3.802, 7.889], [-0.012, 6.241, 7.982], [-2.51, 6.356, 8.024], [-0.011, 3.76, 8.076], [0.014, 1.275, 8.074], [-3.661, 3.788, 8.858], [-1.338, 3.787, 8.864], [-1.249, 6.303, 8.909], [-1.31, 1.254, 8.961], [1.304, 3.794, 9.007], [-1.709, 2.55, 9.66], [-3.314, 2.561, 9.697], [-1.557, 5.036, 9.719], [-3.355, 4.972, 9.769], [1.183, 5.062, 9.855], [-2.692, 6.255, 11.517], [-0.224, 4.95, 11.425], [-3.974, 3.715, 11.516], [-1.461, 2.412, 11.767], [-2.087, 4.381, 13.499], [0.462, 3.082, 13.518], [-3.392, 1.817, 13.54], [-0.838, 0.522, 13.51], [-2.728, 6.229, 15.551], [-1.462, 2.456, 15.492], [-3.981, 3.711, 15.468], [-0.206, 4.977, 15.462], [-0.844, 0.57, 17.45], [-2.079, 4.33, 17.447], [-3.347, 1.834, 17.423], [0.413, 3.07, 17.419], [-2.724, 6.225, 19.32], [-1.46, 2.45, 19.377], [-3.979, 3.71, 19.407], [-0.202, 4.967, 19.403]]}}], "notes_on_the_results": {"notes": ["the search could add or remove atoms at the chemical potentials given, as if from a reservoir, and the interface energy includes what that gained; had the two crystals been their only source, with pure elements left over, the same cells would give 5.12 J/m², or less if those elements reacted in turn"]}, "run_times": ["structure search with the learned potential PET-MAD (133 atoms): 843 s on 16 vCPUs (AMD EPYC).", "r²SCAN relaxation in our DFT code (133 atoms): 241 s on 16 vCPUs (AMD EPYC).", "r²SCAN single point in our DFT code (133 atoms): 399 s on 16 vCPUs (AMD EPYC)."]}